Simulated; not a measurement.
{"formula": "CaAg2CrF8", "space_group": "P2/m", "property": "magnetocrystalline anisotropy and orbital moments", "method": {"name": "r²SCAN with spin–orbit coupling, by second variation with a local stand-in for r²SCAN's exchange–correlation kernel in the spins' response", "program": "dft", "known_error": "On insulators with first-row d³ or high-spin d⁵ ions in our tests, it missed the measured anisotropy by up to 0.35 meV per magnetic atom."}, "notes": ["These values belong to the calculated collinear order, which may well not be the real one, and another order would have others.", "The finest k-mesh has 1,792 points, with 101 empty bands and a smearing of 0.1 eV.", "An element's sites are numbered as they come in the structure.", "The remaining notes are on the crystal's structure and ground state.", "r²SCAN+U can choose the wrong magnetic order, or give one to a crystal that really has none."], "caution": "Some of these results are doubtful; see the notes after them.", "values": {"anisotropy_constant_MJ_per_m3": null}, "structure": {"cell": {"a": 4.779, "b": 6.753, "c": 5.305, "beta": 94.91}, "sites": [["Ag", "2i", 0, 0.2631, 0], ["Ca", "1g", 0.5, 0, 0.5], ["Cr", "1h", 0.5, 0.5, 0.5], ["F", "2m", 0.1119, 0, 0.237], ["F", "2n", 0.1605, 0.5, 0.2813], ["F", "4o", 0.3743, 0.2868, 0.7013]], "relaxed_in": "r²SCAN+U (U = 1 eV on Cr)", "starting_structure": "a calculated one from the Alexandria database"}, "ground_state": {"method": "r²SCAN+U", "program": "dft", "energy_above_hull_meV_per_atom": 48, "magnetic_order": "ferrimagnetic", "kind_of_order_is_decided_in_this_method": false}, "notes_on_the_results": {"notes": ["None of the figures below is given as a value, since r²SCAN loses the gap that the crystal has in its ground state.", "Spin–orbit coupling is added to the collinear state by second variation. In r²SCAN the spin moments within atomic spheres are Ag −0.29, Cr 2.33, F1 −0.09, F2 −0.05 μB. This calculation leaves out the U, so its moments and gap differ from the ground state's. The net spin moment gives μ₀M = 0.14 T.", "The easiest direction comes out as [0.44 0 1]. Spins along b cost 0.081 meV per magnetic atom more, and along [1 0 −0.29], the hardest, 1.274. The barrier between the first two is K = 0.076 MJ/m³, to within about 0.002 from the k-points and their smearing.", "Orbital moments within atomic spheres, in second variation, with the spins along [0.44 0 1] and then along b, and positive where parallel to the atom's spin: Ag 0.044 and 0.036; Cr −0.025 and −0.026; F1 −0.003 and 0.000 μB.", "The remaining notes are on the crystal's structure and ground state.", "The magnetic order is undecided, since the lowest states are too close to rank with confidence.", "The gap depends on the order: in r²SCAN+U and on the same k-points, another state, with opposed spins and no net moment, has a gap that is 0.10 eV wider.", "The crystal has moments on Ag, which has no U, and in our tests on such compounds so narrow a gap in r²SCAN+U was typically a seventh of HSE06's."]}, "run_times": {"this_property": ["r²SCAN single point with force-theorem magnetic anisotropy, 3 runs (12 atoms, spin-polarised): from 18 s (90 k-points) to 2.0 min (224 k-points, 1,792-point k-mesh for the non-self-consistent bands) on 16 vCPUs (AMD EPYC), summing to 3.1 min.", "pymatgen, Ewald sums of magnetic dipoles: 1 s on 4 vCPUs (AMD EPYC).", "Together these used 49 vCPU-minutes."]}}